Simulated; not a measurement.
{"formula": "CsRb(O2)Cl", "space_group": "Cm", "property": "a calculation that gave no result", "of": {"calculation": "magnetocrystalline anisotropy", "settings": {"functional": "r2SCAN", "self-consistent": false}}, "method": {"name": "magnetocrystalline anisotropy, for the crystal as relaxed in r²SCAN+rVV10", "program": "dft"}, "notes": ["The remaining notes are on the crystal's structure and ground state.", "Where the moments lie on non-metals, the gap in r²SCAN+rVV10 can be far narrower than a hybrid functional's.", "r²SCAN+rVV10 can choose the wrong magnetic order, or give one to a crystal that really has none."], "caution": "The crystal's structure or ground state is in some doubt; see the notes after the results.", "structure": {"cell": {"a": 7.681, "b": 4.903, "c": 7.883, "beta": 107.05}, "sites": [["Cs", "2a", 0, 0, 0], ["Rb", "2a", 0.4518, 0, 0.5278], ["Cl", "2a", 0.7307, 0, 0.2815], ["O", "4b", 0.2218, 0.1357, 0.7487]], "relaxed_in": "r²SCAN+rVV10", "starting_structure": "a calculated one from the Alexandria database"}, "ground_state": {"method": "r²SCAN+rVV10", "program": "dft", "energy_above_hull_meV_per_atom": 28, "magnetic_order": "ferromagnetic", "kind_of_order_is_decided_in_this_method": false}, "notes_on_the_results": {"notes": ["The anisotropy is not settled, since second variation couldn't be solved, and self-consistent runs alone aren't made for an order of so low a symmetry. The finest k-mesh has 108 points, with a smearing of 0.05 eV.", "The remaining notes are on the crystal's structure and ground state.", "The magnetic order is undecided, since the lowest states are too close to rank with confidence.", "The gap depends on the order: in r²SCAN+rVV10 and on the same k-points, another state, with opposed spins and no net moment, has a gap that is 0.22 eV wider."]}, "run_times": {"this_calculation": ["r²SCAN single point with force-theorem magnetic anisotropy, stopped by an error (5 atoms, 108 k-points, spin-polarised): 22 s on 16 vCPUs (Intel Xeon).", "r²SCAN single point (5 atoms, 108 k-points, spin-polarised): 9 s on 4 vCPUs (AMD EPYC).", "pymatgen, Ewald sums of magnetic dipoles: 1 s on 4 vCPUs (Intel Xeon).", "Together these used 6.5 vCPU-minutes."]}}